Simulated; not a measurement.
{"formula": "ThSn2", "space_group": "Cmcm", "property": "electric field gradients and quadrupole couplings", "method": {"name": "r²SCAN", "program": "dft", "known_error": "In our tests on 74 crystals, 83 quadrupole couplings of various elements lay typically 10% from the measured ones, and within 25% four times in five, though small ones can be far off."}, "notes": ["The gradients are for atoms at rest. Vzz is the tensor's principal value of largest size. A coupling is the size of eQVzz/h, for the isotope's tabulated quadrupole moment Q (Stone, IAEA, INDC(NDS)-0833, 2021). A site's number counts its element's sites in the structure's order.", "Spin–orbit coupling is left out, which can move the gradients at and beside Th and Sn. In our tests it moved some heavy elements' by next to nothing, and Bi's in Bi₂Se₃ by over half.", "We haven't compared a gradient at Th with measurement, so the known error doesn't cover it."], "caution": "Some of these results are doubtful; see the notes after them.", "values": {"sites": {"Th": {"Vzz_1e21_V_per_m2": -6.35, "asymmetry": 0.33, "Vzz_axis": "along c", "isotope": "229Th", "quadrupole_coupling_size_MHz": 477, "highest_NQR_line_MHz": 140}, "Sn1": {"Vzz_1e21_V_per_m2": -18.7, "asymmetry": 0.99}, "Sn2": {"Vzz_1e21_V_per_m2": -23.8, "asymmetry": 0.03}}}, "structure": {"cell": {"a": 4.492, "b": 17.429, "c": 4.384}, "sites": [["Th", "4c", 0, 0.105, 0.25], ["Sn", "4c", 0, 0.4419, 0.25], ["Sn", "4c", 0, 0.7497, 0.25]], "relaxed_in": "r²SCAN", "starting_structure": "a measured one from the Crystallography Open Database"}, "ground_state": {"method": "r²SCAN", "program": "dft", "energy_above_hull_meV_per_atom": 0, "magnetic_order": "none"}, "notes_on_the_results": {"notes": ["At Sn1 and Sn2, a coarser mesh of k-points may change the gradient by up to a quarter, or by 0.04 × 10²¹ V/m² where it is small.", "Where the asymmetry is near 1, Vzz's sign and axis say little."]}, "run_times": {"this_property": ["r²SCAN single point with electric field gradients, 2 runs (6 atoms): 9 s (1,188 k-points) and 20 s (2,376 k-points) on 16 vCPUs (AMD EPYC)."]}}